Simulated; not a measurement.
{"formula": "Cs3Fe2Cl8", "space_group": "C2/m", "property": "Bader charges", "method": {"name": "r²SCAN+U+rVV10 (U = 2.5 eV on Fe), with Bader's analysis of the density", "program": "our DFT code", "known_error": "In our tests on over 100 crystals, our DFT code's and VASP's mean charges of an element differed by 0.01 e in the median, and by about 0.3 e at most, in perchlorates, where our DFT code's match a calculation with all the electrons."}, "notes": ["A Bader charge is not an oxidation state: in a salt it's usually smaller, and in an alloy it also counts how the atoms share the space.", "Our own script averages the atoms' charges, and gives any maximum of the density on a bond between two like atoms of a non-metal or metalloid to those atoms.", "Electrons between the atoms, as in an electride, count as an atom's unless the density has a maximum there.", "The remaining notes are on the crystal's structure and ground state.", "r²SCAN+U+rVV10 can choose the wrong magnetic order, or give one to a crystal that really has none.", "With a U, an order of the d orbitals can distort a crystal far more than it really does."], "caution": "The crystal's structure or ground state is in some doubt; see the notes after the results.", "values": {"mean_charges_e": {"Cs": 0.88, "Fe": 1.48, "Cl": -0.7}, "mean_basin_volumes_Å3": {"Cs": 37.9, "Fe": 12.1, "Cl": 34.8}}, "structure": {"cell": {"a": 12.488, "b": 7.157, "c": 10.155, "beta": 113.35}, "sites": [["Cs", "2a", 0, 0, 0], ["Cs", "4i", 0.2068, 0, 0.6205], ["Fe", "4i", 0.4089, 0, 0.2246], ["Cl", "4i", 0.2656, 0, 0.3068], ["Cl", "4i", 0.3288, 0, 0.9835], ["Cl", "8j", 0.0225, 0.2476, 0.3128]], "relaxed_in": "r²SCAN+U+rVV10 (U = 2.5 eV on Fe)", "starting_structure": "a calculated one from the Alexandria database"}, "ground_state": {"method": "r²SCAN+U+rVV10", "program": "our DFT code", "energy_above_hull_meV_per_atom": 48, "magnetic_order": "ferromagnetic", "kind_of_order_is_decided_in_this_method": false}, "notes_on_the_results": {"notes": ["The remaining notes are on the crystal's structure and ground state.", "The crystal's relaxation began in space group R-3m with 13 atoms in the primitive cell, and didn't keep that symmetry.", "The magnetic order is undecided, since the lowest states are too close to rank with confidence.", "The crystal comes out as a metal with its U, which suits insulators: a U favours moments, and an order of charges or orbitals that would open a gap can be missed."]}, "run_times": {"this_property": ["Our DFT code, r²SCAN+U+rVV10 single point with Bader charges (13 atoms, 240 k-points, spin-polarised): 65 s on 16 vCPUs (AMD EPYC)."]}}